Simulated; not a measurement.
{"formula": "Sr3V2O7", "space_group": "I4/mmm", "property": "core-level binding energy in X-ray photoemission", "of": {"line": "V 2p3/2"}, "method": {"name": "r²SCAN+U (U = 1 eV on V) without the valence electrons' spin–orbit coupling, with a core electron taken out of one atom in a supercell of 144 atoms, and the valence electrons relaxed (ΔSCF)", "program": "dft", "known_error": "We have set no line with a U against a measurement. Without one, r²SCAN's own energies in crystals with a gap were usually too high, by up to 1.3 eV for a 1s line and 3.8 for others."}, "notes": ["Counted from the valence band's top, an energy tells as much of that top as of the atom's charge, and a spectrum that is counted from the Fermi level would lie higher.", "Whether the hole leaves its atom in the same spin state wasn't checked.", "The energies are the calculation's own, with no measured line to set their scale. In the supercell, the DFT code's search for a lower state of the electrons was off. Satellites, vibrations and surfaces are left out.", "The remaining notes are on the crystal's structure and ground state.", "The measured crystal that matches it was made under high pressure, and may be only metastable at normal pressure.", "r²SCAN+U can choose the wrong magnetic order, or give one to a crystal that really has none.", "A U can give moments to a compound with one d electron that really has none, as it does the metal SrVO₃, and VO₂, whose ions really pair."], "caution": "Some of these results are doubtful; see the notes after them.", "structure": {"cell": {"a": 3.917, "c": 19.705}, "sites": [["Sr", "2a", 0, 0, 0], ["Sr", "4e", 0, 0, 0.1803], ["V", "4e", 0, 0, 0.4025], ["O", "2b", 0, 0, 0.5], ["O", "4e", 0, 0, 0.3083], ["O", "8g", 0, 0.5, 0.0953]], "relaxed_in": "r²SCAN+U (U = 1 eV on V)", "starting_structure": "a measured one from the Crystallography Open Database"}, "values": {"binding_energy_from_the_valence_band_top_eV": 515.74, "counted_from": "the valence band's top"}, "ground_state": {"method": "r²SCAN+U", "program": "dft", "energy_above_hull_meV_per_atom": 7, "magnetic_order": "antiferromagnetic", "kind_of_order_is_decided_in_this_method": false}, "notes_on_the_results": {"notes": ["The spins were started in the crystal's antiferromagnetic order. The calculated moment on V, if it is real, would split the line into a multiplet. The hole's spin is lined up with it in the cheaper way, and only that one energy is given.", "The hole leaves the supercell charged. The DFT code adds 0.28 eV for its periodic images, with the electrons' permittivity of 5.8 to 5.9 that it gives in PBEsol+U.", "The DFT code warns that with a hole the electrons may not have ended in the intended state or in the lowest, so that energy is less sure.", "The remaining notes are on the crystal's structure and ground state.", "The magnetic order is undecided, since a last start reached a state below the one that is given, and no other orders were tried there.", "Against the structure on which the magnetic orders were first compared, the lowest one's relaxation strains the crystal by up to 1.9% and shifts atoms by up to 0.07 Å.", "Relaxed from bonds that are long and short in turn from ion to ion, which the starting structure's symmetry forbids, the crystal reaches a state with parallel spins that lies 43 meV per V below the state that is given, with a gap of about 0.6 eV. That shifts atoms by up to 0.07 Å, and the gain includes any tilts or other moves that come with it. So it would distort, and the values are the undistorted crystal's."]}, "run_times": {"this_property": ["r²SCAN+U single point (24 atoms, 48 k-points, spin-polarised): 22 s on 16 vCPUs (AMD EPYC).", "PBEsol+U DFPT permittivity and Born charges with their ground state (24 atoms, 160 k-points, 640-point k-mesh for the field's response in a reduced basis, spin-polarised): 7.4 min on 32 vCPUs (AMD EPYC).", "pydefect, image-charge correction: 1 s on 4 vCPUs (AMD EPYC).", "r²SCAN+U ΔSCF core-level binding energy from a ground state and a core-hole run (144 atoms, 8 k-points, spin-polarised): 18 min on 16 vCPUs (AMD EPYC).", "r²SCAN single point (24 atoms, 48 k-points, spin-polarised): 34 s on 16 vCPUs (AMD EPYC).", "r²SCAN ΔSCF core-level binding energy from a ground state and a core-hole run, with its SCF unconverged (96 atoms, 18 k-points, spin-polarised): 28 min on 16 vCPUs (AMD EPYC).", "Together these used 16 vCPU-hours."]}}